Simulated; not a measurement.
{"formula": "Tl2ZnMnF6", "space_group": "Fm-3m", "property": "band gap", "method": {"name": "HSE06, without phonons or spin–orbit coupling, but for the values that name the coupling", "program": "dft", "known_error": "In our tests on 44 magnetic insulators of 3d metals, HSE06 missed the measured gap, mostly an edge of absorption, by 0.7 eV on average, and was usually too wide."}, "notes": ["Whether the gap is direct is judged in the zone of the magnetic cell, which is twice as large as the crystal's primitive cell and folds its bands.", "Excitations within a partly filled d shell can absorb light far below this gap.", "That is with the moments along c, and is only an estimate, since a magnet's band edges may be other states in the two methods.", "The remaining notes are on the crystal's structure and ground state.", "r²SCAN+U can choose the wrong magnetic order, or give one to a crystal that really has none."], "values": {"band_gap_eV": 4.32, "gap_type": "indirect", "least_direct_gap_eV": 4.41, "band_gap_with_spin_orbit_eV": 4.14, "sizes_of_the_largest_moments_within_atomic_spheres_μB": {"Mn": 4.29}}, "structure": {"cell": {"a": 8.362}, "sites": [["Tl", "8c", 0.25, 0.25, 0.25], ["Zn", "4a", 0, 0, 0], ["Mn", "4b", 0.5, 0.5, 0.5], ["F", "24e", 0.2451, 0, 0]], "relaxed_in": "r²SCAN+U (U = 1.7 eV on Mn)", "starting_structure": "a calculated one from the Alexandria database"}, "ground_state": {"method": "r²SCAN+U", "program": "dft", "energy_above_hull_meV_per_atom": 0, "band_gap_eV": 3.29, "band_gap_with_spin_orbit_eV": 3.11, "magnetic_order": "antiferromagnetic"}, "notes_on_the_results": {"notes": ["The gap with spin–orbit coupling is HSE06's, less the 0.18 eV that the coupling takes from the gap in r²SCAN+U on this structure."]}, "run_times": {"this_property": ["HSE06 single point (20 atoms, 32 k-points, spin-polarised): 66 s on 16 vCPUs (Intel Xeon)."]}}